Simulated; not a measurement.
{"material": "amorphous Si₀.₈Al₀.₂O₁.₉ on monolayer MoTe₂", "family": "amorphous insulators on monolayer channels", "design": {"channel": "MoTe2", "host": "Si", "guest": "Al", "share": 0.2, "nitrogen": 0}, "what": "one periodic stack of amorphous Si₀.₈Al₀.₂O₁.₉ and monolayer MoTe₂, with two interfaces", "formula": "Al12Mo12H8O118Si48Te24", "method": "A stack is periodic, with one perfect trigonal prismatic sheet of 12 formula units between the two faces of a film of the insulator. The film was melted and quenched alone by the learned potential PET-MAD, with every mass set to 25 u, and four hydrogens on each face, which extra anions balance (two H₂O in an oxide). Restraints kept it within 21 Å, the anions apart, and each hydrogen on an anion near its face. That potential, with D3's dispersion, laid the sheet on the film and set the stack's height. Then r²SCAN+rVV10 relaxed its atoms for up to about eight steps at Γ, and r²SCAN at one other k-point lined up the sheet and the film's middle by the potentials at their atoms. The insulator's edges are medians over 6 cells of the glass alone, which PET-MAD quenched and r²SCAN relaxed. They are from PBE0 with 1/ε∞ of exact exchange, in one snapshot of PET-MAD's zero-point and 300 K vibrations. The sheet is cut from the 2H crystal, as r²SCAN+rVV10 relaxes that. Its edges are the free sheet's in HSE06, each moved as spin–orbit coupling moves r²SCAN's. The code is our DFT code, but for the crystal, the spin–orbit shifts and the glass's ε∞, which are VASP's.", "check_against_measurements": {"summary": "This method failed its check, against 20 barriers for holes by photoemission on MoS₂ and WS₂ of one or more layers. A change of insulator was 1.31 eV off (root mean square), where 0.5 was allowed and predicting no change gives 1.28. The values were 1.0 eV off, and the worst, one each of TiO₂ and ZnO, 2.5 eV. Three changes of channel on silica were 0.95 eV off, against 0.57. Six conduction edges by internal photoemission were from 0.4 eV too low to 1.4 eV too high. These figures are from before hydrogen was tethered to the anions in the melt. The channel's gap, which the barrier for electrons subtracts, is unchecked, as are the density, the permittivity and the bonds.", "properties": {}}, "caveats": ["The barriers rest on the dipoles of the film's faces, which the potential and the assumed amount of hydrogen set, and the standard errors leave that out. The potential feels no long-range field, and nothing keeps a film unpolarised. So a stack's barriers are for the film's middle, between faces whose own can differ by 2 eV. An insulator that is grown on a sheet may meet it quite differently, and its screening of the sheet's gap isn't included.", "A stack has a gap if r²SCAN gives it over 0.3 eV at its one k-point. The others are averaged in, and the mean is unsound if they are the majority.", "By our own rule, a cell is partly crystallised if its cations' strongest Bragg peak is over half a perfect crystal's. Glassy ones have 0.15 to 0.4 of it, and some lie between.", "The hybrid's gaps of these glasses can miss those of real films by about 2 eV either way. Silica's is 9.9 eV against a measured 8.9 (Afanas'ev and Stesmans, 2000).", "The quick quench leaves defects in some films, such as molecules of water, or silicon with under four anions."], "against_photoemission": "This very pair wasn't compared. In the check's SiO₂ on multilayer MoTe₂, the insulator's conduction edge over the channel's valence edge is 0.28 eV below one group's measured value. This design may miss by another amount.", "this_stack": {"electron_barrier_ev": 2.003, "hole_barrier_ev": 5.601, "r2scan_gap_at_one_k_point_ev": 1.523}, "mean_of_all_stacks": {"electron_barrier_ev": 2.164, "hole_barrier_ev": 5.44, "percent_with_a_gap": 100.0}, "partly_crystallised": false, "strongest_bragg_peak_of_the_cations": 0.183, "closest_pair_across_without_hydrogen": {"atoms": "Te–O", "angstrom": 3.11}, "hydrogens_on_no_anion": 0, "oxygens_with_two_or_more_hydrogens": 0, "silicons_with_under_four_anions": 1, "quench_ps": 13.8, "structure_from_learned_potential": {"lattice_angstrom": [[12.271, 0.0, 0.0], [-6.135, 10.627, 0.0], [0.0, 0.0, 29.236]], "sites_fractional": [["Mo", 0.1607, 0.6665, 0.0546], ["Te", 0.8261, 0.3321, 0.9939], ["Te", 0.8283, 0.3335, 0.1168], ["Mo", 0.3274, 0.999, 0.0553], ["Te", 0.9935, 0.6664, 0.9936], ["Te", 0.9944, 0.6653, 0.1167], ["Mo", 0.161, 0.1663, 0.0551], ["Te", 0.8285, 0.8323, 0.9948], ["Te", 0.8268, 0.8322, 0.1167], ["Mo", 0.3275, 0.4993, 0.0546], ["Te", 0.9933, 0.1642, 0.9935], ["Te", 0.9945, 0.1667, 0.1165], ["Mo", 0.4923, 0.8316, 0.0556], ["Te", 0.1603, 0.4987, 0.9933], ["Te", 0.16, 0.4996, 0.1153], ["Mo", 0.4938, 0.3331, 0.055], ["Te", 0.1603, 0.9987, 0.9938], ["Te", 0.1614, 0.0003, 0.1168], ["Mo", 0.66, 0.6657, 0.0554], ["Te", 0.3267, 0.3318, 0.9932], ["Te", 0.3279, 0.3336, 0.1162], ["Mo", 0.8273, 0.9992, 0.0555], ["Te", 0.4948, 0.6671, 0.9935], ["Te", 0.4927, 0.6651, 0.1165], ["Mo", 0.6605, 0.1669, 0.0559], ["Te", 0.3279, 0.8329, 0.9934], ["Te", 0.326, 0.8316, 0.1168], ["Mo", 0.8272, 0.4996, 0.0553], ["Te", 0.4944, 0.1656, 0.9937], ["Te", 0.4934, 0.1668, 0.1168], ["Mo", 0.9948, 0.8326, 0.0558], ["Te", 0.6608, 0.4998, 0.9937], ["Te", 0.66, 0.4991, 0.1168], ["Mo", 0.9932, 0.3317, 0.0547], ["Te", 0.6588, 0.9987, 0.9956], ["Te", 0.66, 0.9988, 0.1169], ["O", 0.8835, 0.9549, 0.5317], ["Al", 0.8649, 0.7992, 0.2787], ["O", 0.8248, 0.8008, 0.4225], ["Si", 0.7293, 0.2819, 0.7273], ["O", 0.5409, 0.5073, 0.8101], ["Si", 0.3096, 0.5332, 0.5004], ["O", 0.2104, 0.5107, 0.5389], ["Si", 0.8563, 0.2169, 0.3238], ["Si", 0.9527, 0.5095, 0.7087], ["O", 0.0666, 0.1787, 0.8387], ["O", 0.3083, 0.1112, 0.8836], ["O", 0.0643, 0.3537, 0.6109], ["O", 0.4449, 0.9175, 0.2767], ["Si", 0.2209, 0.8542, 0.6741], ["O", 0.1462, 0.79, 0.5646], ["Si", 0.2572, 0.67, 0.3595], ["O", 0.0415, 0.8596, 0.3839], ["O", 0.2057, 0.1478, 0.7347], ["O", 0.9396, 0.9804, 0.689], ["Si", 0.1358, 0.3236, 0.8226], ["O", 0.6247, 0.6825, 0.3732], ["O", 0.3427, 0.254, 0.5555], ["Si", 0.394, 0.5442, 0.2394], ["O", 0.1726, 0.0575, 0.6511], ["Al", 0.0554, 0.4459, 0.7776], ["O", 0.5317, 0.0015, 0.6967], ["O", 0.1234, 0.6043, 0.7977], ["O", 0.3544, 0.1711, 0.3978], ["O", 0.5743, 0.8065, 0.5515], ["O", 0.5432, 0.7877, 0.313], ["O", 0.6468, 0.563, 0.4446], ["Si", 0.0679, 0.9009, 0.8028], ["Si", 0.991, 0.4596, 0.3803], ["Si", 0.6384, 0.0323, 0.3836], ["O", 0.7461, 0.2547, 0.674], ["O", 0.0965, 0.5301, 0.7144], ["Al", 0.5498, 0.3492, 0.6812], ["Si", 0.2708, 0.1135, 0.5349], ["O", 0.2922, 0.1366, 0.481], ["O", 0.8527, 0.7053, 0.6813], ["O", 0.3956, 0.2563, 0.8098], ["O", 0.9912, 0.5947, 0.5139], ["O", 0.7127, 0.1271, 0.3409], ["Si", 0.3539, 0.0908, 0.4431], ["Si", 0.4969, 0.5271, 0.6153], ["Si", 0.2704, 0.501, 0.3999], ["Al", 0.4414, 0.8813, 0.6619], ["Si", 0.1771, 0.7355, 0.8202], ["Si", 0.2319, 0.6137, 0.6844], ["O", 0.6676, 0.1684, 0.5185], ["O", 0.9464, 0.6157, 0.7379], ["O", 0.7838, 0.8644, 0.3203], ["O", 0.7449, 0.9251, 0.6141], ["Al", 0.1896, 0.8813, 0.3829], ["O", 0.7717, 0.456, 0.4767], ["O", 0.9671, 0.8746, 0.6169], ["O", 0.1979, 0.7478, 0.3763], ["Si", 0.844, 0.5641, 0.3312], ["O", 0.541, 0.9185, 0.7791], ["O", 0.4891, 0.1187, 0.4608], ["O", 0.6829, 0.1084, 0.431], ["O", 0.7694, 0.6579, 0.7698], ["O", 0.2604, 0.9686, 0.7084], ["O", 0.9498, 0.09, 0.7631], ["Si", 0.4018, 0.3882, 0.8024], ["O", 0.5808, 0.971, 0.8696], ["O", 0.768, 0.7555, 0.2309], ["O", 0.3662, 0.3994, 0.7478], ["O", 0.4225, 0.6908, 0.2396], ["Si", 0.8874, 0.7081, 0.7355], ["Si", 0.7226, 0.0072, 0.8793], ["O", 0.9306, 0.314, 0.366], ["Si", 0.6341, 0.6439, 0.7846], ["Si", 0.9085, 0.4711, 0.4825], ["O", 0.8479, 0.157, 0.5617], ["O", 0.0271, 0.9818, 0.4595], ["O", 0.271, 0.4605, 0.2071], ["O", 0.7327, 0.9865, 0.7208], ["O", 0.298, 0.4053, 0.3729], ["O", 0.5336, 0.9332, 0.4856], ["Al", 0.2102, 0.4875, 0.5968], ["Si", 0.9459, 0.0547, 0.8164], ["O", 0.5086, 0.419, 0.3381], ["O", 0.9007, 0.3497, 0.5063], ["O", 0.2686, 0.9456, 0.4326], ["Si", 0.6393, 0.4274, 0.4543], ["O", 0.4926, 0.9768, 0.3707], ["O", 0.1484, 0.5129, 0.372], ["Si", 0.9446, 0.7421, 0.6369], ["O", 0.2041, 0.6021, 0.6318], ["O", 0.5358, 0.4645, 0.5749], ["O", 0.0044, 0.8421, 0.7533], ["Si", 0.3443, 0.1478, 0.3438], ["O", 0.6057, 0.6738, 0.6177], ["O", 0.285, 0.9939, 0.335], ["O", 0.3576, 0.4729, 0.2889], ["Si", 0.4297, 0.7794, 0.2824], ["Si", 0.5929, 0.0824, 0.4755], ["O", 0.8825, 0.674, 0.2943], ["O", 0.7938, 0.6034, 0.3759], ["O", 0.5012, 0.4707, 0.6685], ["Si", 0.4718, 0.8141, 0.5195], ["O", 0.0534, 0.3884, 0.8343], ["Si", 0.6494, 0.8104, 0.3494], ["Al", 0.2065, 0.2878, 0.7283], ["O", 0.8588, 0.2931, 0.2785], ["Si", 0.0248, 0.0054, 0.6439], ["O", 0.9697, 0.7977, 0.5167], ["Al", 0.8557, 0.0283, 0.5757], ["O", 0.9721, 0.939, 0.8266], ["O", 0.1736, 0.2926, 0.6721], ["O", 0.8116, 0.0289, 0.8344], ["Si", 0.2913, 0.8895, 0.571], ["O", 0.7262, 0.895, 0.9086], ["O", 0.2934, 0.6904, 0.3067], ["O", 0.6531, 0.3852, 0.6363], ["Si", 0.6213, 0.0126, 0.7388], ["O", 0.9328, 0.1893, 0.6838], ["O", 0.6725, 0.9203, 0.3845], ["Al", 0.4741, 0.9484, 0.8266], ["Si", 0.6098, 0.8049, 0.6052], ["O", 0.3267, 0.5763, 0.7054], ["O", 0.8883, 0.386, 0.7448], ["Si", 0.7234, 0.662, 0.4048], ["O", 0.3212, 0.9034, 0.6293], ["Si", 0.8043, 0.2494, 0.5434], ["O", 0.9643, 0.0188, 0.3773], ["Si", 0.0444, 0.246, 0.6446], ["O", 0.0788, 0.7665, 0.6602], ["O", 0.7957, 0.3317, 0.5853], ["O", 0.5121, 0.542, 0.2158], ["O", 0.8977, 0.4849, 0.6584], ["Si", 0.9971, 0.942, 0.5129], ["O", 0.5673, 0.6535, 0.7395], ["O", 0.9878, 0.9568, 0.2871], ["O", 0.3301, 0.029, 0.5548], ["Al", 0.4433, 0.0132, 0.3209], ["O", 0.9627, 0.5443, 0.3458], ["O", 0.2872, 0.3887, 0.8321], ["Al", 0.4432, 0.5375, 0.7108], ["O", 0.3775, 0.8372, 0.5524], ["O", 0.6896, 0.1591, 0.7576], ["O", 0.3612, 0.6504, 0.388], ["O", 0.2093, 0.0156, 0.8047], ["O", 0.0799, 0.7845, 0.8282], ["O", 0.3168, 0.8148, 0.8351], ["O", 0.0045, 0.1099, 0.6143], ["O", 0.1277, 0.3444, 0.7652], ["O", 0.6175, 0.3489, 0.408], ["Si", 0.967, 0.9139, 0.4117], ["Si", 0.343, 0.1134, 0.8293], ["Si", 0.2682, 0.1051, 0.6956], ["Si", 0.3686, 0.3858, 0.3287], ["Si", 0.7688, 0.3617, 0.6354], ["O", 0.6572, 0.7549, 0.8206], ["Al", 0.5983, 0.3483, 0.3492], ["Si", 0.0028, 0.7067, 0.5454], ["O", 0.7356, 0.4229, 0.3166], ["O", 0.4448, 0.0719, 0.8207], ["O", 0.6477, 0.3513, 0.7286], ["O", 0.1215, 0.0349, 0.5437], ["O", 0.498, 0.801, 0.6355], ["O", 0.3988, 0.684, 0.4912], ["Si", 0.4499, 0.3856, 0.5318], ["O", 0.2916, 0.2303, 0.3189], ["O", 0.2846, 0.7701, 0.6955], ["O", 0.3569, 0.502, 0.6107], ["O", 0.4077, 0.2094, 0.6829], ["O", 0.4888, 0.1843, 0.3251], ["O", 0.9156, 0.6552, 0.5922], ["Si", 0.9247, 0.0048, 0.3243], ["O", 0.3903, 0.4638, 0.5088], ["O", 0.9744, 0.4849, 0.4325], ["O", 0.5317, 0.3622, 0.4937], ["Si", 0.8823, 0.0595, 0.7134], ["O", 0.7978, 0.1401, 0.9079], ["O", 0.9149, 0.1274, 0.3109], ["O", 0.2354, 0.4711, 0.4519], ["H", 0.7662, 0.8224, 0.2145], ["H", 0.8179, 0.3428, 0.2832], ["H", 0.5972, 0.6102, 0.2222], ["H", 0.1916, 0.4243, 0.2228], ["H", 0.6316, 0.8116, 0.8077], ["H", 0.7057, 0.8234, 0.8891], ["H", 0.3774, 0.1328, 0.9041], ["H", 0.8648, 0.208, 0.8911]]}, "structure_after_r2scan": {"lattice_angstrom": [[12.271, 0.0, 0.0], [-6.135, 10.627, 0.0], [0.0, 0.0, 29.236]], "sites_fractional": [["Mo", 0.1487, 0.6569, 0.0544], ["Te", 0.8155, 0.324, 0.9933], ["Te", 0.8171, 0.3234, 0.1163], ["Mo", 0.3172, 0.9897, 0.0547], ["Te", 0.983, 0.6564, 0.9928], ["Te", 0.9835, 0.6557, 0.117], ["Mo", 0.1493, 0.1557, 0.0541], ["Te", 0.8186, 0.822, 0.994], ["Te", 0.8165, 0.8236, 0.1151], ["Mo", 0.3178, 0.4892, 0.0541], ["Te", 0.9831, 0.1551, 0.9922], ["Te", 0.9834, 0.1562, 0.1159], ["Mo", 0.4808, 0.8204, 0.055], ["Te", 0.1496, 0.4894, 0.9931], ["Te", 0.1487, 0.4885, 0.1146], ["Mo", 0.4829, 0.3219, 0.0541], ["Te", 0.1494, 0.988, 0.9932], ["Te", 0.1508, 0.9905, 0.1162], ["Mo", 0.6486, 0.6556, 0.0546], ["Te", 0.3164, 0.3222, 0.9924], ["Te", 0.3166, 0.3216, 0.1154], ["Mo", 0.8172, 0.9905, 0.0542], ["Te", 0.4834, 0.6565, 0.9925], ["Te", 0.4824, 0.655, 0.1161], ["Mo", 0.649, 0.1577, 0.0551], ["Te", 0.3161, 0.8226, 0.993], ["Te", 0.3155, 0.8222, 0.1164], ["Mo", 0.8177, 0.4909, 0.0549], ["Te", 0.4831, 0.1557, 0.9929], ["Te", 0.4826, 0.1568, 0.1165], ["Mo", 0.9847, 0.8216, 0.0553], ["Te", 0.6503, 0.49, 0.9931], ["Te", 0.6492, 0.489, 0.1161], ["Mo", 0.9815, 0.3207, 0.054], ["Te", 0.6466, 0.9891, 0.995], ["Te", 0.6493, 0.9891, 0.116], ["O", 0.8866, 0.9568, 0.532], ["Al", 0.8703, 0.8051, 0.2792], ["O", 0.8285, 0.8028, 0.4242], ["Si", 0.73, 0.2823, 0.7278], ["O", 0.5411, 0.5099, 0.8089], ["Si", 0.3112, 0.5341, 0.5003], ["O", 0.212, 0.5123, 0.5388], ["Si", 0.8565, 0.2187, 0.3243], ["Si", 0.9522, 0.5107, 0.7093], ["O", 0.0685, 0.1781, 0.8375], ["O", 0.3106, 0.1084, 0.8822], ["O", 0.0666, 0.355, 0.6105], ["O", 0.4512, 0.922, 0.2781], ["Si", 0.2211, 0.8543, 0.6744], ["O", 0.1473, 0.7915, 0.5652], ["Si", 0.2613, 0.6736, 0.3599], ["O", 0.044, 0.8611, 0.3845], ["O", 0.2044, 0.1479, 0.7342], ["O", 0.9403, 0.981, 0.6881], ["Si", 0.1366, 0.3238, 0.8229], ["O", 0.6281, 0.6852, 0.3749], ["O", 0.3451, 0.2552, 0.5566], ["Si", 0.4135, 0.5533, 0.2406], ["O", 0.1741, 0.0578, 0.6507], ["Al", 0.0524, 0.4441, 0.7791], ["O", 0.5331, 0.0047, 0.6957], ["O", 0.117, 0.6019, 0.7978], ["O", 0.3571, 0.1739, 0.3987], ["O", 0.5761, 0.8086, 0.5524], ["O", 0.545, 0.7895, 0.3151], ["O", 0.6498, 0.5649, 0.4461], ["Si", 0.0669, 0.9028, 0.8024], ["Si", 0.9938, 0.4627, 0.3804], ["Si", 0.6399, 0.034, 0.3845], ["O", 0.7478, 0.2557, 0.6744], ["O", 0.096, 0.532, 0.7141], ["Al", 0.5497, 0.3488, 0.6813], ["Si", 0.2734, 0.1151, 0.5355], ["O", 0.2949, 0.1399, 0.4819], ["O", 0.8526, 0.7059, 0.6809], ["O", 0.3969, 0.2575, 0.809], ["O", 0.9947, 0.5963, 0.514], ["O", 0.7135, 0.1294, 0.3422], ["Si", 0.3552, 0.0927, 0.4437], ["Si", 0.4981, 0.5281, 0.6155], ["Si", 0.2726, 0.5028, 0.3996], ["Al", 0.4414, 0.8813, 0.6624], ["Si", 0.1729, 0.7344, 0.8196], ["Si", 0.2309, 0.6138, 0.6845], ["O", 0.6684, 0.1703, 0.5194], ["O", 0.9437, 0.6158, 0.7381], ["O", 0.787, 0.8668, 0.322], ["O", 0.7477, 0.926, 0.6146], ["Al", 0.1927, 0.8839, 0.3833], ["O", 0.7742, 0.4572, 0.4781], ["O", 0.9696, 0.8754, 0.6164], ["O", 0.2026, 0.7509, 0.3782], ["Si", 0.8476, 0.5684, 0.3325], ["O", 0.5398, 0.9156, 0.7769], ["O", 0.4895, 0.1192, 0.462], ["O", 0.685, 0.111, 0.4321], ["O", 0.7694, 0.6622, 0.7694], ["O", 0.2607, 0.9689, 0.7086], ["O", 0.9508, 0.0909, 0.7622], ["Si", 0.4023, 0.389, 0.8021], ["O", 0.579, 0.9699, 0.8665], ["O", 0.7728, 0.7616, 0.2325], ["O", 0.3649, 0.3989, 0.7474], ["O", 0.4284, 0.6952, 0.2407], ["Si", 0.8874, 0.7105, 0.7353], ["Si", 0.721, 0.0102, 0.8782], ["O", 0.9316, 0.3175, 0.3659], ["Si", 0.6329, 0.6468, 0.7834], ["Si", 0.911, 0.4721, 0.4827], ["O", 0.8476, 0.1569, 0.5622], ["O", 0.0314, 0.9841, 0.4601], ["O", 0.3032, 0.4668, 0.2047], ["O", 0.7335, 0.9876, 0.7195], ["O", 0.3, 0.4063, 0.3734], ["O", 0.536, 0.9352, 0.4866], ["Al", 0.2116, 0.4898, 0.5967], ["Si", 0.9447, 0.0556, 0.8159], ["O", 0.5118, 0.421, 0.3404], ["O", 0.9026, 0.3505, 0.5069], ["O", 0.2679, 0.9475, 0.4338], ["Si", 0.6421, 0.4292, 0.4552], ["O", 0.4938, 0.979, 0.3725], ["O", 0.151, 0.5155, 0.3722], ["Si", 0.9454, 0.7426, 0.6368], ["O", 0.205, 0.6037, 0.6317], ["O", 0.5379, 0.4671, 0.5749], ["O", 0.0056, 0.8446, 0.7522], ["Si", 0.3486, 0.1517, 0.3445], ["O", 0.6071, 0.6748, 0.6185], ["O", 0.2887, 0.9973, 0.3362], ["O", 0.3657, 0.48, 0.2903], ["Si", 0.4343, 0.7828, 0.283], ["Si", 0.5943, 0.0841, 0.4761], ["O", 0.8855, 0.6797, 0.2967], ["O", 0.7976, 0.605, 0.3783], ["O", 0.5001, 0.4692, 0.6682], ["Si", 0.4737, 0.8153, 0.52], ["O", 0.0541, 0.3878, 0.8353], ["Si", 0.6524, 0.813, 0.3507], ["Al", 0.2049, 0.2878, 0.7286], ["O", 0.858, 0.2919, 0.2785], ["Si", 0.0265, 0.0063, 0.6434], ["O", 0.9714, 0.7984, 0.5169], ["Al", 0.8574, 0.0293, 0.5759], ["O", 0.9683, 0.9379, 0.8254], ["O", 0.1752, 0.2936, 0.672], ["O", 0.8124, 0.035, 0.8332], ["Si", 0.2926, 0.8902, 0.5714], ["O", 0.7282, 0.8997, 0.9068], ["O", 0.297, 0.6954, 0.3074], ["O", 0.6523, 0.3836, 0.6363], ["Si", 0.6219, 0.013, 0.7379], ["O", 0.9339, 0.1902, 0.6829], ["O", 0.6755, 0.9231, 0.386], ["Al", 0.4717, 0.9471, 0.8244], ["Si", 0.6119, 0.8062, 0.606], ["O", 0.325, 0.5755, 0.7054], ["O", 0.8883, 0.3867, 0.7453], ["Si", 0.7266, 0.6643, 0.4062], ["O", 0.3213, 0.9032, 0.6294], ["Si", 0.8056, 0.2508, 0.5438], ["O", 0.9666, 0.0211, 0.3787], ["Si", 0.0465, 0.2472, 0.6442], ["O", 0.0791, 0.7663, 0.6604], ["O", 0.798, 0.3328, 0.586], ["O", 0.5405, 0.5569, 0.2257], ["O", 0.897, 0.486, 0.659], ["Si", 1.0, 0.9432, 0.5132], ["O", 0.5665, 0.6532, 0.7376], ["O", 0.9923, 0.9617, 0.2888], ["O", 0.3327, 0.0301, 0.5552], ["Al", 0.4478, 0.0166, 0.3219], ["O", 0.9677, 0.5501, 0.3467], ["O", 0.2881, 0.3898, 0.8315], ["Al", 0.4409, 0.5357, 0.7103], ["O", 0.3779, 0.8367, 0.5528], ["O", 0.6909, 0.1589, 0.7574], ["O", 0.3642, 0.6521, 0.3883], ["O", 0.2076, 0.0181, 0.8042], ["O", 0.0772, 0.7852, 0.8269], ["O", 0.3144, 0.8142, 0.8313], ["O", 0.0072, 0.1113, 0.6138], ["O", 0.1271, 0.3456, 0.7652], ["O", 0.621, 0.35, 0.4092], ["Si", 0.9698, 0.9157, 0.4122], ["Si", 0.3439, 0.1134, 0.8282], ["Si", 0.2684, 0.1054, 0.6958], ["Si", 0.3731, 0.3898, 0.3288], ["Si", 0.7694, 0.3623, 0.6359], ["O", 0.6541, 0.7587, 0.8183], ["Al", 0.6024, 0.3513, 0.3503], ["Si", 0.0044, 0.7074, 0.5455], ["O", 0.7401, 0.4269, 0.3182], ["O", 0.443, 0.0705, 0.8162], ["O", 0.6482, 0.3516, 0.7285], ["O", 0.1241, 0.0352, 0.5444], ["O", 0.5005, 0.8029, 0.6364], ["O", 0.4023, 0.6852, 0.4917], ["Si", 0.4515, 0.3864, 0.5321], ["O", 0.2964, 0.2338, 0.3193], ["O", 0.2851, 0.7706, 0.6958], ["O", 0.3586, 0.5049, 0.6107], ["O", 0.4082, 0.2089, 0.683], ["O", 0.4933, 0.1874, 0.3266], ["O", 0.9166, 0.6552, 0.5922], ["Si", 0.9268, 0.0076, 0.3255], ["O", 0.3903, 0.4632, 0.5091], ["O", 0.9768, 0.4861, 0.433], ["O", 0.5339, 0.3631, 0.4945], ["Si", 0.8832, 0.0605, 0.7127], ["O", 0.7883, 0.1432, 0.9061], ["O", 0.9157, 0.1295, 0.3127], ["O", 0.2377, 0.4738, 0.4518], ["H", 0.7869, 0.8137, 0.2061], ["H", 0.8176, 0.3424, 0.2818], ["H", 0.6247, 0.6322, 0.2277], ["H", 0.2275, 0.4722, 0.2049], ["H", 0.6233, 0.8122, 0.8061], ["H", 0.7043, 0.8257, 0.8884], ["H", 0.3773, 0.135, 0.9043], ["H", 0.8682, 0.2081, 0.8947]]}, "definitions": "The barrier for holes is the channel's valence edge less the insulator's, and that for electrons is the insulator's conduction edge less the channel's. By our own rule, the glass's valence edge passes over one filled level for every 20 anions, which in oxides usually puts it 0.2 to 0.7 eV under the highest, and with nitrogen can put it further. Its conduction edge passes over up to as many empty levels that are spread over fewer than ten atoms.", "run_times": ["r²SCAN and HSE06 on the channel in our DFT code, 2 runs (3 to 12 atoms): 17 to 235 s each on 16 vCPUs (AMD EPYC, Intel Xeon).", "melt, quench and vibrations of the glass with PET-MAD, 6 runs (116 atoms): 2,184 to 2,346 s each on 4 vCPUs (AMD EPYC).", "r²SCAN relaxation of the glass in our DFT code, 6 runs (116 atoms): 107 to 225 s each on 16 vCPUs (AMD EPYC, Intel Xeon).", "levels of the glass in our DFT code, once with HSE06 and twice with dielectric-dependent PBE0, 6 runs (116 atoms): 189 to 423 s each on 16 vCPUs (AMD EPYC).", "melt and quench of the film with PET-MAD, 16 runs (186 atoms): 1,170 to 4,324 s each on 4 vCPUs (AMD EPYC, Intel Xeon).", "relaxation of the sheet on the film with PET-MAD and D3, 16 runs (222 atoms): 430 to 1,488 s each on 4 vCPUs (AMD EPYC, Intel Xeon).", "r²SCAN+rVV10 relaxation of the stack in our DFT code, 16 runs (222 atoms): 100 to 202 s each on 16 vCPUs (AMD EPYC, Intel Xeon)."]}